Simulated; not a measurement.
{"formula": "Zr(H2PO4)(PO4)·2H2O", "space_group": "P2_1", "property": "spin–orbit splittings at the band edges", "method": {"name": "r²SCAN with spin–orbit coupling", "program": "dft", "known_error": "In our tests on 11 semiconductors with no atom heavier than tellurium, r²SCAN's split-off energies were typically 5% under the measured ones (in Carrier and Wei, arXiv:cond-mat/0403409), while its gaps are usually too narrow, and its spin splittings have had only one test against measurement (Sakano et al., arXiv:1205.3005)."}, "notes": ["The bands, and so the gap, were made self-consistent with spin–orbit coupling, with no atom moved.", "Coordinates of k are in the reciprocal axes of the conventional cell.", "The remaining notes are on the crystal's structure and ground state.", "The gap in r²SCAN+rVV10 is typically 20 to 30% too narrow, by our tests."], "caution": "The crystal's structure or ground state is in some doubt; see the notes after the results.", "values": {"r²SCAN_gap_without_the_coupling_eV": 5.32, "r²SCAN_gap_with_the_coupling_eV": 5.3, "valence_top_at": "Γ", "conduction_bottom_at": "zone-boundary point k = (0, 0, 0.5)", "valence_spin_splitting_meV": 0, "valence_spin_splitting_coefficient_α_eV_Å": "under 0.05", "conduction_spin_splitting_meV": 0, "conduction_spin_splitting_coefficient_α_eV_Å": 0.08}, "structure": {"cell": {"a": 5.384, "b": 6.604, "c": 12.225, "beta": 101.04}, "sites": [["Zr", "2a", 0.1814, 0.0026, 0.369], ["H", "2a", -0.0576, 0.8523, 0.9711], ["H", "2a", 0.0051, 0.9206, 0.0948], ["H", "2a", 0.1675, 0.431, 0.2221], ["H", "2a", 0.111, 0.5953, 0.1274], ["H", "2a", 0.3535, 0.9218, 0.0385], ["H", "2a", 0.4847, 0.5933, 0.1855], ["P", "2a", 0.245, 0.5037, 0.4423], ["P", "2a", 0.3814, 0.4095, 0.8087], ["O", "2a", 0.0825, 0.4995, 0.5321], ["O", "2a", 0.1157, 0.4955, 0.775], ["O", "2a", 0.0649, 0.8334, 0.041], ["O", "2a", 0.1859, 0.3187, 0.3652], ["O", "2a", 0.1864, 0.6916, 0.3693], ["O", "2a", 0.2137, 0.4761, 0.1526], ["O", "2a", 0.3553, 0.175, 0.7958], ["O", "2a", 0.4678, 0.466, 0.9345], ["O", "2a", 0.4296, -0.0066, 0.257], ["O", "2a", 0.4752, 0.0027, 0.502]], "relaxed_in": "r²SCAN+rVV10", "starting_structure": "a measured one from the Crystallography Open Database"}, "ground_state": {"method": "r²SCAN+rVV10", "program": "dft", "energy_above_hull_meV_per_atom": 14, "magnetic_order": "none"}, "notes_on_the_results": {"notes": ["Without the coupling, neither edge is a threefold level that lies clear of the other bands, so no split-off energy is given.", "Spins at the valence edge: the band's two branches lie within 1 meV of each other. Near Γ they have no splitting that is linear in k, or one with a coefficient under 0.05 eV Å. The fit gives about 0.005, which is too small to be resolved here.", "Spins at the conduction edge: the band's two branches lie within 1 meV of each other. Near the zone-boundary point k = (0, 0, 0.5) they part by 2αk, with a linear coefficient α of 0.08 eV Å roughly along [1 0 0] and next to nothing across it. The spins keep mostly to one axis, roughly along [1 0 0]. Their component along it makes up 100% of their squared length, with each direction of k weighted by its splitting squared. Rashba's pattern makes up 1% of the spins' squared length, with the same weights.", "The remaining notes are on the crystal's structure and ground state.", "The crystal's relaxation moved far from the starting structure."]}, "run_times": {"this_property": ["r²SCAN single point, 2 runs (38 atoms): 14 s (24 k-points) and 34 s (96 k-points) on 4 vCPUs (AMD EPYC 9R45).", "r²SCAN single point with band energies (38 atoms, 24 k-points, bands at 76 k-points): 22 s on 16 vCPUs (AMD EPYC).", "r²SCAN single point with band energies (38 atoms, 24 k-points, bands at 32 k-points): 27 s on 4 vCPUs (AMD EPYC 9R45).", "r²SCAN+SOC single point with band energies (38 atoms, 24 k-points, with a search for the band edges over many further k-points): 1.9 min on 16 vCPUs (AMD EPYC).", "Together these used 42 vCPU-minutes."]}}